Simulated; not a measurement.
{"formula": "C8H7KS2", "space_group": "P2_1/c", "property": "band gap under pressure", "method": {"name": "r²SCAN+rVV10, from cells of slightly less and more volume with the shape and atoms relaxed, at 0 K", "program": "dft", "known_error": "In our tests of r²SCAN on nine mostly stiff crystals without moments, the gap's dE/d ln V was on average 1.0 eV from the measured one and its dE/dP 7 meV per GPa, though a soft crystal's error per GPa can be many times that."}, "notes": ["The remaining notes are on the crystal's structure and ground state.", "The gap in r²SCAN+rVV10 is typically 20 to 30% too narrow, by our tests."], "caution": "Some of these results are doubtful; see the notes after them.", "structure": {"cell": {"a": 11.202, "b": 6.47, "c": 12.502, "beta": 97.04}, "sites": [["K", "4e", 0.0411, 0.1868, 0.3978], ["C", "4e", 0.1712, 0.6809, 0.4263], ["C", "4e", 0.2244, 0.0747, 0.7883], ["C", "4e", 0.2476, 0.513, 0.3913], ["C", "4e", 0.2883, 0.2446, 0.7591], ["C", "4e", 0.3421, 0.0711, 0.962], ["C", "4e", 0.3789, 0.1666, 0.3314], ["C", "4e", 0.4057, 0.2411, 0.9326], ["C", "4e", 0.4455, -0.0208, 0.302], ["H", "4e", 0.1548, 0.491, 0.2308], ["H", "4e", 0.268, 0.1916, 0.1786], ["H", "4e", 0.3633, 0.0016, 0.0409], ["H", "4e", 0.4064, 0.6604, 0.8332], ["H", "4e", 0.4414, -0.039, 0.215], ["H", "4e", 0.478, 0.1957, 0.4888], ["H", "4e", 0.4602, 0.4863, 0.1635], ["S", "4e", 0.0252, 0.6937, 0.3665], ["S", "4e", 0.2276, 0.6565, 0.0251]], "relaxed_in": "r²SCAN+rVV10", "starting_structure": "a measured one from the Crystallography Open Database"}, "values": {"gap_slope_with_pressure_meV_per_GPa": null, "gap_slope_with_log_volume_eV": null, "least_direct_gap_slope_with_log_volume_eV": null, "hydrostatic_bulk_modulus_GPa": null}, "ground_state": {"method": "r²SCAN+rVV10", "program": "dft", "energy_above_hull_meV_per_atom": 136, "band_gap_eV": 1.94, "magnetic_order": "none"}, "notes_on_the_results": {"notes": ["Under pressure the structure rearranges, with atoms moving by up to 0.23 Å, so the numbers that follow may be far off, and don't count as results. With 2% less and more volume (steps of 0.02 in ln V), and the shape and atoms relaxed, the pressure changes by +0.20 and −0.18 GPa, which is a bulk modulus of 9.3 GPa. Each 1% of volume changes a by 0.32%, b by 0.39% and c by 0.26%, and the angles too. The r²SCAN+rVV10 gap changes by −8 meV when squeezed and by +9 meV when stretched, so dE/d ln V is 0.42 eV and dE/dP is −44.7 meV per GPa. The least direct gap changes by −1 meV when squeezed and by +3 meV when stretched, so its dE/d ln V is 0.11 eV and its dE/dP is −12.0 meV per GPa.", "Its elastic constants didn't settle whether the structure is mechanically stable, and these results are for it with its symmetry kept.", "The remaining notes are on the crystal's structure and ground state.", "Its volume ends 7% smaller than in the measured structure from which it began. The calculation leaves out thermal and zero-point expansion."]}, "run_times": {"this_property": ["r²SCAN+rVV10 relaxation in a fixed cell, 9 runs (72 atoms, 48 k-points): from 35 s (1 step) to 1.7 min (11 steps) on 16 vCPUs (AMD EPYC), summing to 12 min.", "r²SCAN+rVV10 single point with band energies, 3 runs (72 atoms, 12 k-points, bands at 41 k-points): 24 to 35 s each on 16 vCPUs (AMD EPYC), summing to 92 s.", "Together these used 3.5 vCPU-hours."]}}